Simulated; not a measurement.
{"formula": "C14H12O5S", "space_group": "P-1", "property": "refractive index and optical absorption", "method": {"name": "r²SCAN+rVV10 by independent particles, moved to HSE06's gap, without excitons, local fields, phonons or spin–orbit coupling", "program": "dft", "known_error": "In our tests on three crystals of molecules or rare-gas atoms the refractive index was 6 to 9% too high, partly because their relaxed cells are denser than the measured ones."}, "notes": ["Local fields, which are strong in a molecule or a molecular ion, would lower the index most along its bonds, and can halve the birefringence, though they hardly changed a carbonate's.", "The onsets rest on HSE06's gap, which is too narrow in such crystals, and leave out excitons, which lower a real edge and so take back much of that error, or reverse it. In our two tests, that gap lay 0.3 and 0.4 eV above the measured edge of absorption.", "Coordinates of k are in the reciprocal axes of the conventional cell.", "The remaining notes are on the crystal's structure and ground state.", "In a crystal of molecules, the gap in r²SCAN+rVV10 was typically 35 to 45% narrower than by G₀W₀ in our tests."], "structure": {"cell": {"a": 7.711, "b": 8.083, "c": 11.531, "alpha": 103.28, "beta": 109.76, "gamma": 100.71}, "sites": [["C", "2i", 0.0379, 0.1081, 0.1905], ["C", "2i", 0.0565, 0.7962, 0.6323], ["C", "2i", 0.0884, 0.8276, 0.7626], ["C", "2i", 0.0991, 0.1676, 0.4518], ["C", "2i", 0.1957, 0.0767, 0.2766], ["C", "2i", 0.223, 0.5008, 0.0137], ["C", "2i", 0.2269, 0.1037, 0.4066], ["C", "2i", 0.2552, 0.5444, 0.1437], ["C", "2i", 0.2435, 0.315, 0.8177], ["C", "2i", 0.2816, 0.3624, 0.9557], ["C", "2i", 0.3034, 0.6031, 0.4043], ["C", "2i", 0.3492, 0.4504, 0.22], ["C", "2i", 0.3771, 0.2682, 0.0312], ["C", "2i", 0.4085, 0.3116, 0.1606], ["H", "2i", 0.0149, 0.0857, 0.0896], ["H", "2i", 0.1221, 0.1936, 0.553], ["H", "2i", 0.1543, 0.7437, 0.5963], ["H", "2i", 0.1469, 0.5585, 0.3541], ["H", "2i", 0.1516, 0.5744, 0.955], ["H", "2i", 0.2101, 0.8, 0.8278], ["H", "2i", 0.2057, 0.6496, 0.1864], ["H", "2i", 0.2992, 0.2059, 0.7814], ["H", "2i", 0.348, 0.6025, 0.5042], ["H", "2i", 0.3491, 0.0761, 0.4711], ["H", "2i", 0.3592, 0.7359, 0.4017], ["H", "2i", 0.4251, 0.1609, 0.9886], ["O", "2i", 0.1561, 0.3866, 0.7442], ["O", "2i", 0.287, 0.9233, 0.0892], ["O", "2i", 0.3869, 0.4809, 0.346], ["O", "2i", 0.5011, 0.2191, 0.2386], ["O", "2i", 0.5057, 0.9694, 0.3169], ["S", "2i", 0.3729, 0.0257, 0.2244]], "relaxed_in": "r²SCAN+rVV10", "starting_structure": "a measured one from the Crystallography Open Database"}, "values": {"refractive_index_at_long_wavelengths": 1.78, "electronic_permittivity": 3.16, "refractive_index_at_589_nm": 1.83, "refractive_index_at_589_nm_by_polarisation": {"at 49° from b": 1.55, "at 37° from a": 1.86, "at 12° from c": 2.06}, "birefringence_at_long_wavelengths": 0.429, "birefringence_at_589_nm": 0.509, "abbe_number": 17, "onset_of_direct_absorption_at_1_per_μm_eV": 4.02, "onset_above_band_gap_eV": 0.01, "onset_of_direct_absorption_at_10_per_μm_eV": 4.02, "direct_absorption_at_589_nm_per_μm": 0, "efficiency_of_an_ideal_solar_cell_0.5_μm_thick_by_direct_absorption_percent": 0.0}, "ground_state": {"method": "r²SCAN+rVV10", "program": "dft", "energy_above_hull_meV_per_atom": 269, "magnetic_order": "none"}, "notes_on_the_results": {"notes": ["Every transition is moved up by 0.79 eV, which makes the least direct gap 4.02 eV, as in HSE06. That is also its band gap, to within 0.02 eV.", "The transition across r²SCAN+rVV10's least direct gap, at the zone-boundary point k = (0, 0.5, 0), is allowed: its Kane energy 2|p|²/m is 1.06 eV, as a mean over polarisations.", "Some polarisation reaches 1 per μm at 4.02 eV, and at 4.78 eV all of them do, a spread of 0.77 eV. The first polarisation lies at 20° from c and the last at 58° from b, 60° apart.", "Up to 11 eV, the mean ε₂, smoothed by 0.1 eV, has peaks of 3.4 at 4.3 eV, 5.0 at 5.6 eV, 2.3 at 6.3 eV and 1.3 at 7.6 eV.", "The remaining notes are on the crystal's structure and ground state.", "Its volume ends 7% smaller than in the measured structure from which it began. The calculation leaves out thermal and zero-point expansion."]}, "run_times": {"this_property": ["HSE06 single point with band energies (64 atoms, 12 k-points, bands at 6 k-points): 32 s on 32 vCPUs (Intel Xeon).", "r²SCAN+rVV10 single point with independent-particle optics (64 atoms, 40 k-points, 258 bands, k·p interpolation between the k-points): 2.1 min on 16 vCPUs (Intel Xeon).", "r²SCAN+rVV10 single point with independent-particle optics (64 atoms, 40 k-points, 1 k-point for the optics, 89 empty bands): 47 s on 16 vCPUs (Intel Xeon).", "Together these used 63 vCPU-minutes."]}}